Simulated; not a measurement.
{"formula": "YIrB4", "space_group": "Cmmm", "property": "plasma frequency and Fermi velocity", "method": {"name": "r²SCAN", "program": "The DFT code and BoltzTraP2 26.3.1", "known_error": "In our tests on 28 metals, its plasma frequencies missed the measured ones by 13% in the median and were mostly too high, most of all in the magnets Fe and FeSn, at 1.7 and 2.6 times the measured."}, "notes": ["BoltzTraP2 interpolated the bands from 275 irreducible k-points. The sums over the Fermi surface are at 300 K, without spin–orbit coupling. The plasma frequency is Drude's, unscreened. All electrons are taken to have one mean free path λ, which isn't calculated. Correlations that make electrons heavier are left out."], "structure": {"cell": {"a": 7.379, "b": 9.382, "c": 3.555}, "sites": [["Y", "4i", 0, 0.2024, 0], ["Ir", "4g", 0.3071, 0, 0], ["B", "4h", 0.1211, 0, 0.5], ["B", "4j", 0, 0.4087, 0.5], ["B", "8q", 0.2202, 0.3416, 0.5]], "relaxed_in": "r²SCAN", "starting_structure": "a calculated one, made by putting other elements into a structure from the Materials Project or the Crystallography Open Database and relaxing it with the learned potential PET-OMat"}, "values": {"plasma_frequency_eV": 3.94, "rms_fermi_velocity_1e5_m_per_s": 5.89, "resistivity_times_mean_free_path_1e-16_ohm_m2": 19.7, "lowest_plasma_frequency_eV": 3.23, "highest_plasma_frequency_eV": 4.91, "resistivity_times_mean_free_path_along_best_axis_1e-16_ohm_m2": 13.3, "resistivity_times_mean_free_path_along_worst_axis_1e-16_ohm_m2": 26.5}, "ground_state": {"method": "r²SCAN", "program": "dft", "energy_above_hull_meV_per_atom": 49, "magnetic_order": "none"}, "notes_on_the_results": {"notes": ["The plasma frequency is 4.91 eV along a, 3.48 along b and 3.23 along c, with a root mean square of 3.94. On their own k-mesh, these sums have 0.18 states per eV and atom at the Fermi level.", "The resistivity times λ is 13.3 × 10⁻¹⁶ Ω m² along a, 25.4 along c and 26.5 along b, with a harmonic mean of 19.7.", "The remaining notes are on the crystal's structure and ground state.", "The crystal lies 49 meV per atom above another structure of this formula, one built by analogy with a form of YNiB₄, in space group I4/mmm."]}, "run_times": {"this_property": ["r²SCAN single point with band energies, 3 runs (12 atoms, 384 k-points): from 6 s (bands at 112 k-points) to 10 s (bands at 320 k-points) on 16 vCPUs (AMD EPYC), summing to 25 s.", "BoltzTraP2, band interpolation and Boltzmann transport, 2 runs (12 atoms, 3 bands): 5 s (275 irreducible k-points) and 6 s (112 irreducible k-points) on 4 vCPUs (Intel Xeon).", "Together these used 7.4 vCPU-minutes."]}}